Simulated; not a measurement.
{"formula": "As4S3", "space_group": "Pnma", "property": "relaxed structure and ground state", "method": {"name": "optB86b-vdW", "program": "VASP 6.6.1", "in_general": "The crystal is relaxed with density functional theory in VASP, a plane-wave PAW code, using optB86b-vdW, a nonlocal van der Waals functional, with spin. DFT starts from a learned potential's guess (PET-MAD or PET-OMat) where that lies near the starting structure, and from the starting structure too where the guess goes far. A few collinear magnetic orders are tried wherever a moment survives, and the relaxation keeps the starting symmetry unless such an order lowers it. All this is at 0 K, for perfectly ordered crystals, without zero-point energy, spin–orbit coupling or a Hubbard U. VASP gives the energies, forces and stresses, and our own optimiser moves the atoms and the cell, with the stress corrected for the finite cutoff.", "caveats": ["Another known form has the same space group, so a measurement may be of that."]}, "values": {"volume_Å3_per_atom": 26.01, "density_g_per_cm3": 3.61, "formation_energy_eV_per_atom": -0.102, "band_gap_eV": 1.75, "least_direct_gap_eV": 1.75, "magnetic_order": "none"}, "structure": {"cell": {"a": 9.025, "b": 7.911, "c": 10.202}, "sites": [["As", "4c", 0.03, 0.25, 0.0759], ["As", "4c", 0.1594, 0.25, 0.5592], ["As", "8d", 0.1429, 0.5904, 0.7762], ["S", "4c", 0.4043, 0.25, 0.6131], ["S", "8d", 0.1673, 0.0345, 0.4115]], "relaxed_in": "optB86b-vdW", "starting_structure": "a measured one from the Crystallography Open Database", "before_relaxation": {"space_group": "Pnma", "cell": {"a": 9.12, "b": 7.99, "c": 10.1}, "sites": [["As", "4c", 0.0188, 0.25, 0.0697], ["As", "4c", 0.1575, 0.25, 0.5587], ["As", "8d", 0.1466, 0.5966, 0.7838], ["S", "4c", 0.3921, 0.25, 0.617], ["S", "8d", 0.1674, 0.0402, 0.4149]]}}, "measured": ["Measured at an unlisted temperature: a = 9.120 Å, b = 7.990 Å and c = 10.100 Å (Journal of the Chemical Society A: Inorganic, Physical, Theoretical, page 1800, 1970; COD 9012835). The relaxed volume is 1.0% smaller. In the measured cell, the relaxed fractional coordinates put every atom within 0.12 Å of its measured place. One As atom's 2 nearest As in the measured crystal lie at a mean of 2.45 Å, and in the relaxed one the same atoms lie at a mean of 2.52 Å. Either the calculation or the measurement may be at fault, since published coordinates are often much less sure than the cell."], "notes_on_the_results": {"notes": ["Relaxed As₄S₃: space group Pnma, 28 atoms in the primitive cell, 26.01 Å³ per atom, 3.61 g/cm³", "Neighbours: As1 has 1 S at 2.24 Å and 2 As at 2.51 Å. As2 has 3 S at 2.28 Å [AsS₃ trigonal pyramid]. As3 has 1 S at 2.24 Å and 2 As at 2.51 and 2.53 Å. S1 has 2 As at 2.24 and 2.28 Å (106° apart). S2 has 2 As at 2.24 and 2.28 Å (106° apart).", "The strongest bonds, judged by their lengths, form separate As₄S₃ groups, and the shortest contact between those is As–S at 3.42 Å.", "DFT ends in this structure both from the starting structure and from a learned potential's guess.", "Formation energy: −0.102 eV per atom, from grey As (space group R-3m) and orthorhombic S₈ (space group Fddd).", "Magnetism: no moments survive from a start with parallel spins.", "Band gap (optB86b-vdW): 1.75 eV, direct, at Γ."]}, "run_times": {"this_calculation": ["VASP, optB86b-vdW single point, 2 runs (28 atoms, 8 k-points, spin-polarised, light settings): 2.6 to 6.1 min each on 32 vCPUs (AMD EPYC).", "The learned potential PET-OMat, finite-difference Hessian to precondition DFT's relaxation, 4 runs (28 atoms): 12 to 14 s each on 4 vCPUs (AMD EPYC), summing to 52 s.", "VASP, optB86b-vdW relaxation, 4 runs (28 atoms): from 3.9 min (8 k-points, 3 steps) to 16 min (8 k-points, 10 steps) on 32 vCPUs, summing to 36 min.", "VASP, optB86b-vdW single point with band energies (28 atoms, 3×3×3 k-mesh, bands at 51 k-points): 7.7 min on 32 vCPUs (AMD EPYC).", "Together these used 28 vCPU-hours."]}}